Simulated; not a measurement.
{"formula": "Rb2Mo3As3", "space_group": "P-6m2", "property": "plasma frequency and Fermi velocity", "method": {"name": "r²SCAN+rVV10", "program": "The DFT code and BoltzTraP2 26.3.1", "known_error": "In our tests on 28 metals, its plasma frequencies missed the measured ones by 13% in the median and were mostly too high, most of all in the magnets Fe and FeSn, at 1.7 and 2.6 times the measured."}, "notes": ["BoltzTraP2 interpolated the bands from 132 irreducible k-points. The sums over the Fermi surface are at 300 K, without spin–orbit coupling. The plasma frequency is Drude's, unscreened. All electrons are taken to have one mean free path λ, which isn't calculated. Correlations that make electrons heavier are left out."], "caution": "Some of these results are doubtful; see the notes after them.", "values": {"plasma_frequency_eV": 1.57, "rms_fermi_velocity_1e5_m_per_s": 2.76, "resistivity_times_mean_free_path_1e-16_ohm_m2": 63.9, "lowest_plasma_frequency_eV": 0.66, "highest_plasma_frequency_eV": 2.56, "resistivity_times_mean_free_path_along_best_axis_1e-16_ohm_m2": 27.2, "resistivity_times_mean_free_path_along_worst_axis_1e-16_ohm_m2": 195}, "structure": {"cell": {"a": 10.403, "c": 4.432}, "sites": [["Rb", "1a", 0, 0, 0], ["Rb", "3k", 0.2053, 0.7947, 0.5], ["Mo", "3j", 0.7577, 0.2423, 0], ["Mo", "3k", 0.5804, 0.4196, 0.5], ["As", "3j", 0.4988, 0.5012, 0], ["As", "3k", 0.8362, 0.1638, 0.5]], "relaxed_in": "r²SCAN+rVV10", "starting_structure": "a calculated one from the Open Quantum Materials Database"}, "ground_state": {"method": "r²SCAN+rVV10", "program": "dft", "energy_above_hull_meV_per_atom": 0, "magnetic_order": "none"}, "notes_on_the_results": {"notes": ["The plasma frequency is 0.66 eV in the ab plane and 2.56 along c, with a root mean square of 1.57. On their own k-mesh, these sums have 0.32 states per eV and atom at the Fermi level.", "The resistivity times λ is 195 × 10⁻¹⁶ Ω m² in the ab plane and 27.2 along c, with a harmonic mean of 63.9.", "Its free electrons move almost only along one direction. Such a metal often opens a gap by a Peierls distortion, which needs a larger cell or less symmetry than the relaxation allows."]}, "run_times": {"this_property": ["r²SCAN+rVV10 single point with band energies, 5 runs (16 atoms, 144 k-points): from 24 s (bands at 30 k-points) to 64 s (bands at 320 k-points) on 16 vCPUs (AMD EPYC), summing to 3.6 min.", "BoltzTraP2, band interpolation and Boltzmann transport, 3 runs (16 atoms, 8 bands): from 2 s (30 irreducible k-points) to 3 s (132 irreducible k-points) on 4 vCPUs (Intel Xeon), summing to 7 s.", "Together these used 58 vCPU-minutes."]}}